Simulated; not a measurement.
{"formula": "Ba5Cd2Sb4O2", "space_group": "C2/m", "property": "a calculation that gave no result", "of": {"calculation": "the electrons' response", "settings": {"functional": "hse06"}}, "method": {"name": "the electrons' response in HSE06, for the crystal as relaxed in r²SCAN+rVV10", "program": "dft"}, "caution": "The crystal's structure or ground state is in some doubt; see the notes after the results.", "structure": {"cell": {"a": 17.197, "b": 4.945, "c": 12.218, "beta": 132.47}, "sites": [["Ba", "2a", 0, 0, 0], ["Ba", "4i", 0.0268, 0, 0.7043], ["Ba", "4i", 0.3021, 0, 0.6507], ["Cd", "4i", 0.2612, 0, 0.1239], ["Sb", "4i", 0.3649, 0, 0.0097], ["Sb", "4i", 0.3926, 0, 0.4348], ["O", "4i", 0.126, 0, 0.3062]], "relaxed_in": "r²SCAN+rVV10", "starting_structure": "a measured one from the Crystallography Open Database"}, "ground_state": {"method": "r²SCAN+rVV10", "program": "dft", "energy_above_hull_meV_per_atom": 0, "magnetic_order": "none"}, "notes_on_the_results": {"notes": ["The hybrid's run starts from a semilocal one with whole bands filled, and that did not reach self-consistency, as can happen where it has no gap.", "The remaining notes are on the crystal's structure and ground state.", "In r²SCAN+rVV10, a gap as narrow as this crystal's is often half the real one, or less."]}, "run_times": {"this_calculation": ["HSE06 single point (13 atoms, 24 k-points): 61 s on 16 vCPUs (Intel Xeon).", "HSE06 DFPT permittivity and Born charges with their ground state, with its SCF unconverged, 2 runs (13 atoms, 24 k-points): 11 to 31 s each on 32 vCPUs (AMD EPYC).", "Together these used 39 vCPU-minutes."]}}